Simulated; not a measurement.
{"formula": "Zn2In2O5", "space_group": "R3m", "property": "piezoelectric response", "method": {"name": "r²SCAN, from the Berry phases and stresses of strained cells, the Born charges and the vibrations at Γ, at 0 K", "program": "dft", "known_error": "In our tests of r²SCAN on three crystals like wurtzite, d₃₃ was 2 to 20% from the measured one, and a soft crystal's coefficients, or those whose electrons' and atoms' parts largely cancel, can be much further off."}, "notes": ["The coefficients are the independent ones of one domain, in Voigt's notation, with x along a and y in the plane of a and b. e is for a held strain, and d for a free crystal.", "The remaining notes are on the crystal's structure and ground state.", "The gap of an oxide of Zn, Cd, In or tetravalent Sn in r²SCAN is often half the real one."], "values": {"largest_longitudinal_e_C_per_m2": 0.15, "largest_longitudinal_d_pC_per_N": 1.7, "largest_shear_d_pC_per_N": 3.4, "size_of_hydrostatic_d_pC_per_N": 0.3, "largest_longitudinal_g_mV_m_per_N": 17.3, "largest_thickness_coupling_k2_percent": 0.1, "largest_shear_thickness_coupling_k2_percent": 0.4, "largest_clamped_film_e31f_C_per_m2": 0.21, "largest_harvesting_figure_GPa": 0.5, "e_C_per_m2": {"e15": -0.01, "e22": -0.13, "e31": -0.03, "e33": 0.15}, "d_pC_per_N": {"d15": -0.3, "d22": -1.7, "d31": -0.3, "d33": 0.9}, "elastic_constants_GPa": {"C11": 236, "C12": 161, "C13": 96.1, "C33": 224, "C44": 47.2, "C14": 0.1}}, "structure": {"cell": {"a": 3.433, "c": 34.108}, "sites": [["Zn", "3a", 0, 0, 0], ["Zn", "3a", 0, 0, 0.1592], ["In", "3a", 0, 0, 0.4132], ["In", "3a", 0, 0, 0.5793], ["O", "3a", 0, 0, 0.0805], ["O", "3a", 0, 0, 0.2165], ["O", "3a", 0, 0, 0.3495], ["O", "3a", 0, 0, 0.4772], ["O", "3a", 0, 0, 0.9429]], "relaxed_in": "r²SCAN", "starting_structure": "a calculated one from the Alexandria database"}, "ground_state": {"method": "r²SCAN", "program": "dft", "energy_above_hull_meV_per_atom": 94, "magnetic_order": "none"}, "notes_on_the_results": {"notes": ["The longitudinal e is largest in size along c, at +0.15 C/m². Of that, +0.03 comes from the electrons with the atoms held, and +0.12 from the atoms' shifts, to which the vibration at 112 cm⁻¹ (52% In and 42% O, by kinetic energy) gives +0.12.", "A plate's most nearly longitudinal thickness vibration has a coupling k² of up to 0.1%, with the plate's normal along (x, y, z) = (0.00, 0.99, 0.13). Along it, the static permittivity with the cell held is 11.3, and the stiffness against stretching is 234 GPa. A shear thickness vibration's k² is up to 0.4%, with the normal along a. Its motion is along (x, y, z) = (0.00, 1.00, −0.01), with an e of 0.13 C/m² in size and a stiffness at zero field of 37.5 GPa. The static permittivity along that normal is 11.2.", "In a film that its substrate holds in the plane, the transverse coefficient e₃₁,f, which is the charge on its faces for a stretch in the plane, is up to 0.21 C/m² in size, with the film's normal along (x, y, z) = (0.00, −1.00, 0.01). With that normal, e₃₁,f is −0.21 C/m² for a stretch along (x, y, z) = (1.00, 0.00, 0.00), against −0.05 for one across that. Of the −0.21, −0.16 comes from the electrons with the atoms held, and −0.05 from the atoms' shifts, to which the vibration at 693 cm⁻¹ (89% O and 11% In, by kinetic energy) gives −0.58. The harvesting figure e₃₁,f²/ε is up to 0.5 GPa, with the normal along (x, y, z) = (0.00, −1.00, 0.01), where the film's relative permittivity is 11.2.", "In size, the largest longitudinal d is 1.7 pC/N, along (x, y, z) = (0.00, 0.99, 0.10). The largest voltage coefficient g of a plate with electrodes on its faces, which is d over the free crystal's permittivity, both along its normal, is 17.3 mV m/N, along (x, y, z) = (0.00, 1.00, 0.07). The largest shear coefficient of any cut is 3.4 pC/N in size, with the field along a, and the shear in a plane that contains the field. The hydrostatic coefficient, which is the polarisation that an equal pressure on all sides gives, is 0.3 pC/N in size. For a field along the polar axis, in whichever sense gives the larger result, the least of the three principal strain coefficients is −0.3 pC/N. That is no further from zero than its error of 0.8 pC/N, so its sign isn't settled."]}, "run_times": {"this_property": ["r²SCAN DFPT Γ-point phonons, permittivity and Born charges with their ground state (9 atoms, 200 k-points, further k-points of its own for the field's response): 5.8 min on 4 vCPUs (Intel Xeon Platinum 8259CL).", "r²SCAN single point with Berry-phase polarisation (9 atoms, 10×10×10 k-mesh): 64 s on 4 vCPUs (AMD EPYC).", "r²SCAN single point with Berry-phase polarisation, 4 runs (9 atoms, 10×10×10 k-mesh): 37 to 48 s each on 16 vCPUs (AMD EPYC), summing to 2.7 min.", "Together these used 71 vCPU-minutes."]}}